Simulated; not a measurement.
{"formula": "VMoSe2S2", "space_group": "P-6m2", "property": "magnetocrystalline anisotropy and orbital moments", "method": {"name": "r²SCAN with spin–orbit coupling, in the projected form, by second variation, summed by tetrahedra", "program": "dft", "known_error": "On 20 ferromagnetic metals in our tests, given their measured structures and orders, it had the measured easy direction for 16 and the anisotropy constant within a factor of two for 10, but another order can reverse its sign. r²SCAN has no unique form for spins that can tilt. On 60 random magnets with small cells, in the DFT code but with smearing, older PAW data and coarser k-meshes, the spin–orbit part in its multicollinear form, which we trust less, differed from the projected form's by a median of 21%, and had the other sign for 6. In the projected form, second variation came within 10% of self-consistent runs for 56 of the 58 of those that had both."}, "notes": ["The anisotropy is for 0 K, and includes the dipolar energy. We haven't tested the orbital moments against measurements.", "The remaining notes are on the crystal's structure and ground state.", "Without a U, r²SCAN+rVV10 can turn an insulating sulfide or selenide with moments into a metal, as r²SCAN did GaV₄S₈ in our tests, though most such metals had no gap in HSE06 either.", "r²SCAN+rVV10 can give a metal moments that are too large, or that the real one lacks, and can choose the wrong order."], "caution": "The crystal's structure or ground state is in some doubt; see the notes after the results.", "structure": {"cell": {"a": 3.249, "c": 12.573}, "sites": [["V", "1a", 0, 0, 0], ["Mo", "1d", "1/3", "2/3", 0.5], ["Se", "2g", 0, 0, 0.3667], ["S", "2h", "1/3", "2/3", 0.1163]], "relaxed_in": "r²SCAN+rVV10", "starting_structure": "a calculated one, made by putting other elements into a structure from the Materials Project or the Crystallography Open Database and relaxing it with the learned potential PET-OMat"}, "values": {"anisotropy_constant_MJ_per_m3": -0.15, "anisotropy_energy_meV_per_magnetic_atom": -0.11, "easy_plane_at_right_angles_to": "c", "direction_is_clear_of_the_k_point_error": true, "spin_magnetisation_T": 0.1, "orbital_moments_μB": {"spins along c": {"V": -0.007}, "spins along b": {"V": -0.006}}}, "ground_state": {"method": "r²SCAN+rVV10", "program": "dft", "energy_above_hull_meV_per_atom": 39, "magnetic_order": "ferromagnetic", "kind_of_order_is_decided_in_this_method": false}, "notes_on_the_results": {"notes": ["Spin–orbit coupling is added to the collinear state by second variation. In r²SCAN the spin moments within atomic spheres are V 0.96, S −0.07 μB.", "The spins lie in the plane at right angles to c. Along c they cost 0.107 meV per magnetic atom more, so K = −0.149 MJ/m³, to within about 0.006 from the k-points and how they are summed.", "In meV per magnetic atom, the energy along b less that along c is made of −0.087 from spin–orbit coupling in second variation with smearing, −0.007 from removing the smearing and −0.012 from the dipolar fields between the atoms (without a sample's shape). Half the change in each element's spin–orbit energy is V −0.073, Mo +0.002, Se +0.000, S −0.014. That splits what two elements cause together equally between them, and would add up to the first part if second order were exact.", "Orbital moments are means over a site's atoms, projected on orthogonalised (Löwdin) atomic orbitals, in second variation, and positive where parallel to the atom's spin.", "The anisotropy field 2|K|/M would be 3.72 T, but no field, magnetic hardness or energy product is given as a value where μ₀M is under 0.2 T.", "The dipolar part is summed over the spin density of the run without spin–orbit coupling. It leaves out each atom's field on itself, taking an atom to be all the points that lie nearest to it. With touching spheres as the atoms, it would be −0.013 meV per magnetic atom, in place of −0.012.", "In its projected form, r²SCAN sees the spin density only along the direction that is being tested, so a tilt of the spins away from that direction has no exchange field.", "The finest k-mesh has 3,456 points. The directions' energies are summed on it by tetrahedra, which have no smearing but converge more slowly with the k-mesh. The density, the spin and orbital moments and the elements' shares have a Gaussian smearing of 0.1 eV. The PAW data and the cutoff, of 495 eV, are the defaults of the DFT code.", "The remaining notes are on the crystal's structure and ground state.", "The crystal's relaxation moved far from the starting structure.", "The crystal's relaxation began in space group Amm2 with 6 atoms in the primitive cell, and ended within 0.03 Å of the higher symmetry of space group P-6m2.", "The magnetic order is undecided, since the lowest states are too close to rank with confidence."]}, "run_times": {"this_property": ["r²SCAN single point (6 atoms, 432 k-points, spin-polarised): 73 s on 4 vCPUs (Intel Xeon).", "NumPy and SciPy, dipolar sum over the spin density: 7 s on 4 vCPUs (Intel Xeon).", "r²SCAN single point with force-theorem magnetic anisotropy, continued from the converged state (6 atoms, 432 k-points, 3,456-point k-mesh for the non-self-consistent bands, spin-polarised): 9.0 min on 4 vCPUs (Intel Xeon).", "Together these used 41 vCPU-minutes."]}}